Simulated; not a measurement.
{"formula": "SrB4S7", "space_group": "Pmn2_1", "property": "dielectric response", "method": {"name": "r²SCAN perturbation theory, at 0 K", "program": "dft", "known_error": "In our tests against measurements, in r²SCAN, electronic permittivities of main-group and closed-shell compounds were typically 4% too high (65 crystals), and static ones under 20 were 4% off (85, mostly measured at room temperature)."}, "notes": ["The indices and the reflectance, at normal incidence, hold well below the gap and above the vibrations, and the polarisability is by Clausius and Mossotti's relation. A single permittivity is a mean over directions, and the single index and the reflectance follow from the mean electronic permittivity. The principal indices are listed lowest first, and the birefringence is their spread.", "Tensors have x along a and y in the plane of a and b, and a Born tensor is that of the atom at its site's listed position, with a row for each direction of the field. An element's sites are numbered in the structure's order.", "The listed frequencies are harmonic, at Γ and transverse, with each degenerate set given once. Stability away from Γ wasn't calculated.", "The static permittivity is for a cell that keeps its shape, so it leaves out any part from a piezoelectric strain.", "The remaining notes are on the crystal's structure and ground state.", "The gap in r²SCAN is typically 20 to 30% too narrow, by our tests."], "caution": "Some of these results are doubtful; see the notes after them.", "structure": {"cell": {"a": 13.227, "b": 5.511, "c": 5.321}, "sites": [["Sr", "2a", 0, 0.1918, 0], ["B", "4b", 0.1232, 0.6716, 0.4073], ["B", "4b", 0.248, 0.1755, 0.4263], ["S", "2a", 0, 0.8172, 0.5263], ["S", "4b", 0.1252, 0.337, 0.5013], ["S", "4b", 0.1259, 0.7137, 0.0487], ["S", "4b", 0.2392, 0.8418, 0.549]], "relaxed_in": "r²SCAN", "starting_structure": "a calculated one from the Alexandria database"}, "values": {"static_permittivity": 10.8, "electronic_permittivity": 5.92, "ionic_permittivity": 4.83, "refractive_index": 2.43, "principal_refractive_indices": [2.417, 2.432, 2.453], "birefringence": 0.036, "reflectance_below_the_gap": 0.174, "electronic_polarisability_Å3_per_formula_unit": 28.8, "static_permittivity_tensor": [[10.8, 0, 0], [0, 10.2, 0], [0, 0, 11.2]], "electronic_permittivity_tensor": [[5.92, 0, 0], [0, 5.84, 0], [0, 0, 6.02]], "born_charges_e": [{"site": "Sr", "mean": 2.88, "tensor": [[3.01, 0, 0], [0, 2.81, 0.01], [0, -0.02, 2.81]]}, {"site": "B1", "mean": 1.7, "tensor": [[1.68, -0.33, -0.39], [0.09, 1.84, -0.18], [0.09, 0.04, 1.58]]}, {"site": "B2", "mean": 1.67, "tensor": [[1.78, -0.02, -0.29], [-0.44, 1.48, 0.22], [0.16, -0.03, 1.76]]}, {"site": "S1", "mean": -1.53, "tensor": [[-2.09, 0, 0], [0, -1.23, -0.09], [0, -0.26, -1.25]]}, {"site": "S2", "mean": -1.49, "tensor": [[-1.44, 0.31, 0.15], [0.42, -1.71, 0.08], [0.05, 0.14, -1.31]]}, {"site": "S3", "mean": -1.43, "tensor": [[-1.46, -0.31, 0.44], [-0.25, -1.35, 0.34], [0.36, 0.22, -1.49]]}, {"site": "S4", "mean": -1.13, "tensor": [[-1.01, -0.1, -0.22], [-0.06, -1.04, 0.28], [-0.27, 0.18, -1.32]]}], "infrared_active_frequencies_cm-1": [65, 65, 87, 89, 91, 110, 143, 150, 158, 172, 176, 180, 202, 231, 238, 244, 255, 262, 263, 283, 290, 303, 326, 341, 345, 353, 364, 388, 394, 409, 414, 436, 437, 438, 551, 554, 562, 612, 625, 629, 633, 661, 661, 667, 668, 684, 685, 687, 702, 749, 750, 782], "permittivity_that_each_adds": [0.3, 0.53, 0.99, 0.79, 0.73, 0.31, 0.0, 0.01, 0.0, 0.02, 0.03, 0.06, 0.05, 0.0, 0.01, 0.01, 0.0, 0.05, 0.0, 0.01, 0.0, 0.0, 0.01, 0.0, 0.01, 0.0, 0.0, 0.0, 0.0, 0.0, 0.0, 0.0, 0.0, 0.0, 0.01, 0.09, 0.02, 0.04, 0.09, 0.04, 0.02, 0.11, 0.17, 0.06, 0.03, 0.06, 0.0, 0.0, 0.0, 0.0, 0.13, 0.0], "other_optical_frequencies_cm-1": [96, 99, 152, 162, 214, 251, 283, 326, 353, 384, 439, 553, 603, 630, 674, 675, 743], "highest_polar_longitudinal_frequency_cm-1": 783}, "ground_state": {"method": "r²SCAN", "program": "dft", "energy_above_hull_meV_per_atom": 15, "magnetic_order": "none"}, "notes_on_the_results": {"notes": ["The k-mesh may be coarse for the vibrations. It wasn't refined further, since a small error in their forces would change the static permittivity by under 4%.", "Of the 4.83 that the ions add to the mean permittivity, 0.99 comes from the vibration at 87 cm⁻¹ (kinetic energy 47% S and 45% Sr), 0.79 from that at 89 cm⁻¹ (76% Sr and 20% S) and 0.73 from that at 91 cm⁻¹ (69% Sr and 27% S). The lowest vibration that adds 0.1 or more is at 65 cm⁻¹ (89% Sr and 10% S), and adds 0.30. The polar vibrations' mean frequency, weighted by what each adds and taken over inverse squares, is 93 cm⁻¹.", "The lowest optical vibration's kinetic energy is 89% Sr and 10% S, and the highest one's 83% B and 17% S."]}, "run_times": {"this_property": ["r²SCAN DFPT Γ-point phonons, permittivity and Born charges with their ground state (24 atoms, 24 k-points, further k-points of its own for the field's response): 71 s on 16 vCPUs (AMD EPYC)."]}}